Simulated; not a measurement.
{"formula": "In10SnS14", "space_group": "Pm", "property": "effective masses", "method": {"name": "r²SCAN without spin–orbit coupling or phonons, as the bare bands' conductivity masses, averaged over each edge's carriers at 300 K", "program": "The DFT code and BoltzTraP2 26.3.1", "known_error": "In our tests against HSE06 with spin–orbit coupling, r²SCAN's mean masses were 8% off for the electrons of 12 semiconductors and 13% off for the holes of nine, which were mostly too light."}, "notes": ["A carrier's mass is the harmonic mean over directions.", "The distance to the next band is the least at one k-point, among the states within 0.1 eV of the edge.", "Coordinates of k are in the reciprocal axes of the conventional cell.", "The remaining notes are on the crystal's structure and ground state.", "The gap in r²SCAN is typically 20 to 30% too narrow, by our tests."], "caution": "The crystal's structure or ground state is in some doubt; see the notes after the results.", "values": {"electron_mass_mₑ": 0.55, "electron_masses_by_direction_mₑ": {"along b": 0.43, "at 5° from c": 0.52, "at 5° from the normal to the bc plane": 0.84}, "electron_density_of_states_mass_mₑ": 0.72, "effective_density_of_conduction_states_at_300_K_per_cm3": 1.5e+19, "conduction_bottom_at": "zone-boundary point k = (0, 0, 0.5)", "distance_to_the_next_conduction_band_eV": 0.04, "hole_mass_mₑ": 2.3, "hole_masses_by_direction_mₑ": {"along b": 1.3, "at 4° from the normal to the bc plane": 2.8, "at 4° from c": 5.1}, "hole_density_of_states_mass_mₑ": 2.6, "effective_density_of_valence_states_at_300_K_per_cm3": 1.1e+20, "valence_top_at": "zone-boundary point k = (0.5, 0, −0.5)", "distance_to_the_next_valence_band_eV": 0.07}, "structure": {"cell": {"a": 9.095, "b": 3.908, "c": 17.085, "beta": 101}, "sites": [["In", "1a", 0, 0, 0], ["In", "1a", -0.016, 0, 0.4886], ["In", "1a", 0.2064, 0, 0.9001], ["In", "1a", 0.3792, 0, 0.1496], ["In", "1a", 0.6779, 0, 0.6202], ["In", "1b", 0.0388, 0.5, 0.6953], ["In", "1b", 0.0978, 0.5, 0.238], ["In", "1b", 0.3504, 0.5, 0.5504], ["In", "1b", 0.6566, 0.5, 0.0471], ["In", "1b", 0.8253, 0.5, 0.2904], ["Sn", "1a", 0.6437, 0, 0.8233], ["S", "1a", 0.1682, 0, 0.6263], ["S", "1a", 0.2742, 0, 0.277], ["S", "1a", 0.4556, 0, 0.0052], ["S", "1a", 0.4779, 0, 0.4972], ["S", "1a", 0.7612, 0, 0.3713], ["S", "1a", 0.8379, 0, 0.1011], ["S", "1a", 0.8843, 0, 0.7513], ["S", "1b", 0.1238, 0.5, 0.4402], ["S", "1b", 0.1702, 0.5, 0.0963], ["S", "1b", 0.2582, 0.5, 0.8172], ["S", "1b", 0.5413, 0.5, 0.6838], ["S", "1b", 0.5716, 0.5, 0.1855], ["S", "1b", 0.7851, 0.5, 0.9212], ["S", "1b", 0.8375, 0.5, 0.5658]], "relaxed_in": "r²SCAN", "starting_structure": "a calculated one from the Materials Project"}, "ground_state": {"method": "r²SCAN", "program": "dft", "energy_above_hull_meV_per_atom": 25, "magnetic_order": "none"}, "notes_on_the_results": {"notes": ["The remaining notes are on the crystal's structure and ground state.", "The crystal's relaxation moved far from the starting structure."]}, "run_times": {"this_property": ["r²SCAN single point with band energies, 5 runs (25 atoms, 16 k-points): from 18 s (bands at 35 k-points) to 1.8 min (bands at 320 k-points) on 16 vCPUs (AMD EPYC), summing to 6.0 min.", "BoltzTraP2, band interpolation and Boltzmann transport (25 atoms, 5 bands, 439 irreducible k-points): 5 s on 4 vCPUs (AMD EPYC).", "Together these used 96 vCPU-minutes."]}}